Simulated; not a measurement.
{"formula": "Sc2Hf3Zr", "space_group": "C2/c", "property": "electric field gradients and quadrupole couplings", "method": {"name": "r²SCAN", "program": "dft", "known_error": "In our tests on 74 crystals, 83 quadrupole couplings of various elements lay typically 10% from the measured ones, and within 25% four times in five, though small ones can be far off."}, "notes": ["The gradients are for atoms at rest. Vzz is the tensor's principal value of largest size. A coupling is the size of eQVzz/h, for the isotope's tabulated quadrupole moment Q (Stone, IAEA, INDC(NDS)-0833, 2021). A site's number counts its element's sites in the structure's order.", "Spin–orbit coupling is left out, which can move the gradients at and beside Hf. In our tests it moved some heavy elements' by next to nothing, and Bi's in Bi₂Se₃ by over half."], "caution": "Some of these results are doubtful; see the notes after them.", "values": {"sites": {"Sc": {"Vzz_1e21_V_per_m2": 1.59, "asymmetry": 0.61, "Vzz_axis": "at 33° to its shortest bond (to Hf)", "isotope": "45Sc", "quadrupole_coupling_size_MHz": 8.48, "highest_NQR_line_MHz": 1.75}, "Hf1": {"Vzz_1e21_V_per_m2": 16.4, "asymmetry": 0.2, "isotope": "177Hf", "quadrupole_coupling_size_MHz": 1338, "highest_NQR_line_MHz": 285}, "Hf2": {"Vzz_1e21_V_per_m2": -8.01, "asymmetry": 0.75, "isotope": "177Hf", "quadrupole_coupling_size_MHz": 652, "highest_NQR_line_MHz": 131}, "Zr": {"Vzz_1e21_V_per_m2": 6.69, "asymmetry": 0.05, "isotope": "91Zr", "quadrupole_coupling_size_MHz": 28.5, "highest_NQR_line_MHz": 8.54}}}, "structure": {"cell": {"a": 15.742, "b": 6.487, "c": 5.601, "beta": 103.82}, "sites": [["Sc", "8f", 0.1666, 0.1246, 0.0277], ["Hf", "4e", 0, 0.1302, 0.25], ["Hf", "8f", 0.165, 0.3762, 0.5226], ["Zr", "4e", 0, 0.6236, 0.25]], "relaxed_in": "r²SCAN", "starting_structure": "a calculated one from the Alexandria database"}, "ground_state": {"method": "r²SCAN", "program": "dft", "energy_above_hull_meV_per_atom": 59, "magnetic_order": "none"}, "notes_on_the_results": {"notes": ["At Hf1, Hf2 and Zr, a coarser mesh of k-points may change the gradient by up to a quarter, or by 0.04 × 10²¹ V/m² where it is small."]}, "run_times": {"this_property": ["r²SCAN single point with electric field gradients, 2 runs (12 atoms): 19 s (336 k-points) and 53 s (720 k-points) on 16 vCPUs (Intel Xeon)."]}}